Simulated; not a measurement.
{"formula": "CaCN2", "space_group": "R-3m", "property": "point defect", "of": {"defect": "interstitial N"}, "method": {"name": "HSE06 supercell at one k-point, with the atoms held where r²SCAN left them after a search in PBEsol, and corrected for its size", "program": "VASP 6.6.1, with our DFT code for the band gap and the permittivities, and pydefect 0.10.1 for the correction", "known_error": "This sort of defect wasn't checked systematically, but donors' levels deeper than 0.1 eV were 0.3 eV from measured ones on average, and anion vacancies' 0.5 eV; it binds localised holes less deeply than our study in r²SCAN, by up to 2 eV in the widest gaps."}, "notes": ["Charges from +1 to −3 were calculated, in a supercell of 64 atoms whose images lie 9.8 Å apart. There, at one mean-value k-point, away from Γ, VASP relaxed 17 defect structures with PBEsol, and then, with r²SCAN, the best at each charge that the defect held. A relaxation stops, often at its first step in the second functional, once it is predicted to gain under 4 meV more in the first or 8 meV in the second, and that gain is counted. One that runs out of steps may have up to 50 meV left. The size correction (after Kumagai and Oba) uses a static permittivity of 6.1 to 10.3 by axis.", "VASP then ran HSE06 on six of the defect's structures and on the perfect cell, with the atoms held. Those are the states that were stable in r²SCAN or might become so, and the hybrid hasn't tested any other charge. The valence-band top is the perfect cell's highest level, moved by r²SCAN's step from its k-point to the true top, and the gap of 4.8 eV is HSE06's by our DFT code.", "Each charge's spin was chosen in PBEsol, at a k-point that splits degenerate levels, so a higher one may be the true one. Only its likeliest places were calculated, so a lower one may have been missed. Only the nearest neighbours are listed, so longer bonds may be left out.", "The remaining notes are on the crystal's structure and ground state.", "The gap in r²SCAN is typically 20 to 30% too narrow, by our tests."], "caution": "Some of these results are doubtful; see the notes after them.", "values": {"host_band_gap_eV": 4.82, "stable_charges": [1, 0, -1, -2, -3], "transition_levels": [{"charges": "+1/0", "above_valence_band_eV": 1.81, "below_conduction_band_eV": 3.01}, {"charges": "0/-1", "above_valence_band_eV": 2.16, "below_conduction_band_eV": 2.66}, {"charges": "-1/-2", "above_valence_band_eV": 3.71, "below_conduction_band_eV": 1.1}, {"charges": "-2/-3", "above_valence_band_eV": 4.06, "below_conduction_band_eV": 0.76}]}, "structure": {"cell": {"a": 3.683, "c": 14.795}, "sites": [["Ca", "3a", 0, 0, 0], ["C", "3b", 0, 0, 0.5], ["N", "6c", 0, 0, 0.417]], "relaxed_in": "r²SCAN", "starting_structure": "a measured one from the Crystallography Open Database"}, "ground_state": {"method": "r²SCAN", "program": "our DFT code", "energy_above_hull_meV_per_atom": 0, "magnetic_order": "none"}, "notes_on_the_results": {"notes": ["As the Fermi level rises through the gap, the defect's charge goes from +1 to 0, then −1, then −2, then −3. (+1/0) lies 1.81 eV above the valence-band top and 3.01 eV below the conduction-band bottom. (0/−1) lies 2.16 eV above the valence-band top and 2.66 eV below the conduction-band bottom. (−1/−2) lies 3.71 eV above the valence-band top and 1.10 eV below the conduction-band bottom. (−2/−3) lies 4.06 eV above the valence-band top and 0.76 eV below the conduction-band bottom.", "Counting from the valence-band top, the study from r²SCAN's energies, in the same gap, has (+1/0) at 1.91 eV; (0/−1) at 2.00 eV; (−1/−2) unsettled at 3.15 eV; (−2/−3) at 4.32 eV. That study's energy at a charge of −2 isn't plain r²SCAN's, whose self-interaction tends to spread a carrier. The trapped hole's energy is taken from its orbital, as calculated in the same structure without that carrier.", "At a charge of −3, it has 1 C at 1.37 Å. At a charge of −2, with one unpaired electron and 89% of the atoms' spin on two N, it has 1 C at 1.35 Å. At a charge of −1, it has 1 C at 1.36 Å. At a charge of 0, with one unpaired electron and 89% of the atoms' spin on two N, it has 1 C at 1.38 Å and 1 N at 1.47 Å. At a charge of +1, it has 1 N at 1.12 Å, and one C atom has moved 1.2 Å away from it.", "At a charge of +1, HSE06 leaves a force of 1.4 eV/Å, net of any in the perfect cell, on an atom, so that state might gain up to some tenths of an eV by relaxing. With self-interaction taken out, the study in r²SCAN traps a hole 4.32 eV from the valence-band top, at a charge of −2. Methods can differ by half an eV or more on such a carrier, even on one structure.", "In the study in r²SCAN, the last electron at a charge of −3 is bound hardly more deeply, if at all, than one that traps itself in the perfect crystal, which gains 0.50 eV with its self-interaction avoided. So it may belong or pass to the host, and that charge may not be stable. HSE06 often makes so wide a gap too narrow, by a few tenths of an eV or, in the widest, by over 2 eV, so levels may lie further from one edge or both than is given, and one just inside the true gap may be missed."]}, "run_times": {"this_property": ["Our DFT code, r²SCAN single point (4 atoms, 196 k-points): 3 s on 4 vCPUs (AMD EPYC).", "Our DFT code, HSE06 single point with band energies (4 atoms, 108 k-points, bands at 3 k-points): 8 s on 16 vCPUs (AMD EPYC).", "Our DFT code, r²SCAN single point with band energies (4 atoms, 320 k-points, bands at 4 k-points): 5 s on 4 vCPUs (AMD EPYC).", "Our DFT code, r²SCAN DFPT Γ-point phonons, permittivity and Born charges with their ground state (4 atoms, 196 k-points, further k-points of its own for the field's response): 13 s on 4 vCPUs (AMD EPYC).", "pydefect, finite-size charge corrections, 31 runs: 2 to 4 s each on 4 vCPUs, summing to 89 s.", "Its runs, timed or not, include those on the perfect crystal, and the semilocal search for the defect's structures."]}}